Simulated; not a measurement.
{"material": "TiAl(101) on Zr-ended SrZrO₃(101) (orthorhombic perovskite structure)", "family": "metal films on oxides and halides", "design": {"metal": "TiAl(101)", "substrate": "SrZrO3(101):Zr"}, "interface": "TiAl(101) on Zr-ended SrZrO₃(101) (orthorhombic perovskite structure)", "metal_structure": "L1₀", "model": "A clean film on a clean face, at 0 K. It is strained to a common cell with at least six of its atoms to a layer, and never to a smaller one or a multiple of that, even where the two lattices match, so it usually meets the face at many different sites. The work of adhesion is the work to part them, or twice the metal's surface energy if that is less. The contact angle follows from it by the Young–Dupré equation.", "method": "r²SCAN+rVV10 with PAW at 450 eV, in the DFT code. The learned potential PET-MAD searched for the face's reconstruction and the film's placing, and DFT relaxed the lowest that it found, with the ceramic's lower half held and the film's outer layers rigid. There is no dipole correction. Each material's crystal and surface energy, and an insulator's band edges, were calculated once beforehand, and aren't among this design's timed runs.", "check_against_measurements": {"summary": "The work of adhesion was compared with published wetting, mostly read at second hand (Harding 1970, Ogino 1973, Li 1992, Gladkikh 2015, and others). Nearly all is of liquid drops, whose works were divided by 0.78, the median ratio of the liquids' measured tensions to the calculated surface energies. On 46 pairs, changes were 0.73 J/m² off, against 0.84 for predicting none, but changes of substrate alone were no better than predicting none, and Fe, Co and Ni on silica came out about 1 J/m² too low. So the least change is supported only for a change of metal. A single contact angle, fitted to all pairs, does better, at 0.60. Pairs that reacted in the laboratory were left out, though some are allowed here, such as Ti on MgO. The angle was not scored, and the height and the barrier are unchecked. Three pairs that were found later, on Y₂O₃ and BaTiO₃, were missed by 0.4 to 0.6 J/m², and leave those figures nearly as they are. Only 16 of the listed crystals were compared, so the rest are unchecked, as are films of Sb, Bi and compounds.", "properties": {"work of adhesion": {"bar": "missed, with an error in a change of 0.73 J/m² where at most 0.45 was allowed, and 73% of signs right where 80% were needed", "least_change_taken_as_resolved": "0.8 J/m²"}}, "failed": {"a work of adhesion's change between two substrates": "an error in a change of 0.68 J/m², against a bar of 0.45 and 0.60 for predicting no change"}}, "warnings": ["This face's ending names its highest atoms, or an ionic crystal's highest cation, which needn't make up its whole outer plane.", "To fit the cell, the film is strained by over 7% in one direction, far more than a thick film would hold. The work to part is that strained film's, while the metal's surface energy, which sets the contact angle and caps the work of adhesion, is the unstrained one.", "The film is perfectly ordered, and none of its elements is let gather at a face. Its contact angle is only formal."], "work_of_adhesion_J_per_m2": 1.62, "work_to_part_J_per_m2": 1.62, "work_to_part_before_sides_relax_J_per_m2": 2.99, "work_to_part_by_PET_MAD_J_per_m2": 1.17, "given_back_as_sides_relax_J_per_m2": {"film": 0.41, "ceramic": 0.96}, "contact_angle_degrees": 102, "metal_surface_energy_J_per_m2": 2.05, "ceramic_surface_energy_mean_of_both_faces_J_per_m2": 1.44, "first_layer_above_highest_ceramic_atom_angstrom": 1.55, "first_layer_to_nearest_ceramic_atom": {"Al–Sr": {"least_angstrom": 4.51, "mean_angstrom": 4.96, "film_atoms": 10, "film_atoms_near_the_least": 4, "near_means_within_angstrom": 0.35}, "Al–O": {"least_angstrom": 1.94, "mean_angstrom": 2.99, "film_atoms": 10, "film_atoms_near_the_least": 2, "near_means_within_angstrom": 0.35}, "Al–Zr": {"least_angstrom": 2.97, "mean_angstrom": 3.21, "film_atoms": 10, "film_atoms_near_the_least": 7, "near_means_within_angstrom": 0.35}, "Ti–Sr": {"least_angstrom": 3.86, "mean_angstrom": 4.88, "film_atoms": 10, "film_atoms_near_the_least": 1, "near_means_within_angstrom": 0.35}, "Ti–O": {"least_angstrom": 1.95, "mean_angstrom": 2.51, "film_atoms": 10, "film_atoms_near_the_least": 7, "near_means_within_angstrom": 0.35}, "Ti–Zr": {"least_angstrom": 2.91, "mean_angstrom": 3.09, "film_atoms": 10, "film_atoms_near_the_least": 8, "near_means_within_angstrom": 0.35}}, "in_the_top_angstrom_of_a_cell_of_the_bare_face": "8 O and 4 Zr", "area_angstrom2": 134.3, "film_principal_strains": [0.05, -0.0758], "angle_as_laid_between_film_shortest_in_plane_bond_and_face_shortest_repeat_degrees": 18.4, "k_mesh": [2, 2, 1], "electron_barrier_with_HSE06_edges_eV": 1.48, "ceramic_HSE06_gap_on_its_mesh_eV": 5.34, "barrier_range_over_the_middle_atoms_eV": 0.86, "barrier_definition": "The bulk's HSE06 conduction edge, lined up on the electrostatic potential at the slab's middle atoms, less the slab's r²SCAN+rVV10 Fermi level. The range is the span of those atoms' line-ups. That span is between single sites of a thin, relaxed slab, and isn't the mean's error. In 173 test designs the innermost atoms alone moved the mean by at most about 0.25 eV.", "bulk_HSE06_and_r2SCAN_edges_seconds_on_16_CPUs": 61, "crystals": ["SrZrO₃ is indexed in Pnma, with a = 5.824 Å, b = 8.187 Å, c = 5.776 Å, as DFT relaxed it. It started from the Crystallography Open Database's entry 1528398, which PET-MAD relaxed first.", "TiAl is indexed in P4/mmm, with a = 2.806 Å, c = 4.057 Å, as DFT relaxed it. It started from the Materials Project's entry mp-1953, which PET-MAD relaxed first."], "structure_relaxed_by_PET_MAD": {"cell_angstrom": [[-8.203, 8.187, 0.0], [-8.203, -8.187, 0.0], [0.0, 0.0, 26.82]], "elements": ["Sr", "Sr", "Sr", "Sr", "O", "O", "O", "O", "O", "O", "O", "O", "Sr", "Sr", "Sr", "Sr", "O", "O", "O", "O", "O", "O", "O", "O", "Zr", "Zr", "Zr", "Zr", "Zr", "Zr", "Zr", "Zr", "O", "O", "O", "O", "O", "O", "O", "O", "Sr", "Sr", "Sr", "Sr", "O", "O", "O", "O", "O", "O", "O", "O", "Sr", "Sr", "Sr", "Sr", "O", "O", "O", "O", "O", "O", "O", "O", "Zr", "Zr", "Zr", "Zr", "Zr", "Zr", "Zr", "Zr", "O", "O", "O", "O", "O", "O", "O", "O", "Ti", "Ti", "Ti", "Ti", "Ti", "Ti", "Ti", "Ti", "Ti", "Ti", "Al", "Al", "Al", "Al", "Al", "Al", "Al", "Al", "Al", "Al", "Ti", "Ti", "Ti", "Ti", "Ti", "Ti", "Ti", "Ti", "Ti", "Ti", "Al", "Al", "Al", "Al", "Al", "Al", "Al", "Al", "Al", "Al", "Ti", "Ti", "Ti", "Ti", "Ti", "Ti", "Ti", "Ti", "Ti", "Ti", "Al", "Al", "Al", "Al", "Al", "Al", "Al", "Al", "Al", "Al", "Ti", "Ti", "Ti", "Ti", "Ti", "Ti", "Ti", "Ti", "Ti", "Ti", "Al", "Al", "Al", "Al", "Al", "Al", "Al", "Al", "Al", "Al"], "positions_angstrom": [[-10.205, -2.046, 5.512], [-10.205, 6.142, 5.512], [-6.499, 6.141, 5.531], [-6.499, -2.046, 5.531], [-3.818, 3.743, 5.502], [-12.02, 3.743, 5.502], [-3.817, 0.35, 5.502], [-12.02, 0.35, 5.502], [-8.404, -3.688, 5.5], [-8.404, 4.5, 5.5], [-8.404, -0.404, 5.501], [-8.404, 7.784, 5.501], [-5.771, 2.047, 5.718], [-13.973, 2.047, 5.718], [-10.179, -6.14, 5.717], [-10.179, 2.047, 5.717], [-7.9, 2.047, 7.051], [-7.9, -6.14, 7.051], [-6.089, 4.44, 7.231], [-6.089, -3.747, 7.231], [-14.292, -0.345, 7.231], [-6.089, -0.345, 7.231], [-11.822, -2.046, 7.321], [-3.619, -2.046, 7.321], [-8.147, 0.014, 7.489], [-16.35, 0.014, 7.489], [-8.147, 4.08, 7.488], [-8.147, -4.107, 7.488], [-4.026, -0.005, 7.489], [-12.229, -0.005, 7.489], [-12.229, -4.088, 7.489], [-12.229, 4.1, 7.489], [-4.418, 2.047, 7.766], [-12.62, 2.047, 7.766], [-10.184, -4.418, 7.832], [-10.184, 3.769, 7.832], [-1.981, 0.325, 7.832], [-10.184, 0.325, 7.832], [-8.363, -2.047, 7.92], [-8.363, 6.141, 7.92], [-6.163, 6.042, 9.388], [-6.145, -2.071, 9.42], [-10.263, -2.128, 9.527], [-2.116, -1.953, 9.566], [-7.879, 3.622, 9.546], [-7.78, -4.393, 9.595], [-7.853, 0.399, 9.619], [-16.046, 0.404, 9.602], [-12.37, -3.64, 9.597], [-4.42, -3.83, 9.597], [-12.683, -0.368, 9.747], [-4.274, -0.313, 9.655], [-9.965, -6.118, 9.719], [-10.0, 2.07, 9.695], [-5.987, 2.038, 9.708], [-14.191, 2.15, 9.729], [-3.83, 2.052, 11.046], [-12.147, 2.01, 11.199], [-10.111, -4.038, 11.177], [-10.141, 4.242, 10.983], [-10.191, -0.125, 11.115], [-1.869, -0.012, 11.891], [-8.092, 6.171, 10.94], [-7.946, -2.021, 11.101], [-4.089, 0.117, 11.77], [-12.095, 0.024, 11.646], [-8.188, -0.107, 11.59], [-16.21, -0.096, 11.62], [-8.093, 4.235, 11.518], [-8.147, -4.019, 11.664], [-12.205, -4.181, 11.591], [-12.055, 4.108, 11.56], [-7.917, -6.17, 11.866], [-8.597, 2.145, 12.105], [-6.048, 4.035, 11.452], [-5.975, -4.15, 12.041], [-6.2, 0.684, 11.899], [-14.348, -0.535, 12.679], [-11.935, -2.113, 12.379], [-4.007, -1.99, 11.887], [-15.639, -0.891, 14.362], [-18.152, -0.04, 13.919], [-19.758, -4.958, 14.52], [-20.481, 0.778, 14.639], [-22.276, -4.136, 13.932], [-22.813, 1.424, 13.719], [-24.644, -3.273, 14.606], [-25.359, 2.318, 13.964], [-27.172, -2.425, 14.068], [-21.355, 6.516, 14.136], [-23.441, 4.392, 14.418], [-17.728, -2.981, 14.32], [-27.511, 0.411, 14.492], [-20.177, -2.124, 13.881], [-21.829, -6.938, 14.419], [-22.603, -1.284, 14.425], [-24.304, -6.171, 13.847], [-25.066, -0.522, 14.49], [-18.506, 2.906, 14.34], [-20.98, 3.541, 14.507], [-25.021, 3.812, 16.683], [-19.251, -3.543, 16.735], [-29.127, -0.257, 16.655], [-21.69, -2.71, 16.599], [-23.376, -7.642, 16.676], [-24.162, -1.923, 16.782], [-17.607, 1.376, 16.578], [-26.647, -1.114, 16.682], [-20.045, 2.185, 16.794], [-22.556, 2.939, 16.644], [-22.943, 5.862, 16.623], [-17.196, -1.496, 16.601], [-27.033, 1.787, 16.686], [-19.64, -0.695, 16.691], [-21.298, -5.565, 16.689], [-22.141, 0.135, 16.672], [-23.756, -4.792, 16.645], [-24.586, 0.972, 16.62], [-26.247, -3.943, 16.67], [-20.49, 5.08, 16.616], [-24.489, 5.335, 19.012], [-18.747, -2.034, 19.012], [-28.59, 1.242, 19.012], [-21.208, -1.215, 19.012], [-22.848, -6.127, 19.012], [-23.669, -0.396, 19.012], [-25.309, -5.308, 19.012], [-26.13, 0.423, 19.012], [-19.567, 3.698, 19.012], [-22.028, 4.516, 19.012], [-22.438, 7.382, 19.012], [-16.696, 0.013, 19.012], [-26.54, 3.288, 19.012], [-19.157, 0.832, 19.012], [-20.798, -4.08, 19.012], [-21.618, 1.651, 19.012], [-23.259, -3.262, 19.012], [-24.079, 2.47, 19.012], [-25.72, -2.443, 19.012], [-28.18, -1.624, 19.012], [-15.755, -1.262, 21.32], [-18.216, -0.444, 21.32], [-19.857, -5.356, 21.32], [-20.677, 0.375, 21.32], [-22.318, -4.538, 21.32], [-23.138, 1.194, 21.32], [-24.778, -3.719, 21.32], [-25.599, 2.013, 21.32], [-27.239, -2.9, 21.32], [-21.497, 6.106, 21.32], [-23.548, 4.059, 21.32], [-17.806, -3.309, 21.32], [-27.649, -0.034, 21.32], [-20.267, -2.491, 21.32], [-21.907, -7.403, 21.32], [-22.728, -1.672, 21.32], [-24.368, -6.584, 21.32], [-25.189, -0.853, 21.32], [-18.626, 2.422, 21.32], [-21.087, 3.241, 21.32]]}, "structure_relaxed_by_DFT": {"cell_angstrom": [[-8.203, 8.187, 0.0], [-8.203, -8.187, 0.0], [0.0, 0.0, 26.82]], "elements": ["Sr", "Sr", "Sr", "Sr", "O", "O", "O", "O", "O", "O", "O", "O", "Sr", "Sr", "Sr", "Sr", "O", "O", "O", "O", "O", "O", "O", "O", "Zr", "Zr", "Zr", "Zr", "Zr", "Zr", "Zr", "Zr", "O", "O", "O", "O", "O", "O", "O", "O", "Sr", "Sr", "Sr", "Sr", "O", "O", "O", "O", "O", "O", "O", "O", "Sr", "Sr", "Sr", "Sr", "O", "O", "O", "O", "O", "O", "O", "O", "Zr", "Zr", "Zr", "Zr", "Zr", "Zr", "Zr", "Zr", "O", "O", "O", "O", "O", "O", "O", "O", "Ti", "Ti", "Ti", "Ti", "Ti", "Ti", "Ti", "Ti", "Ti", "Ti", "Al", "Al", "Al", "Al", "Al", "Al", "Al", "Al", "Al", "Al", "Ti", "Ti", "Ti", "Ti", "Ti", "Ti", "Ti", "Ti", "Ti", "Ti", "Al", "Al", "Al", "Al", "Al", "Al", "Al", "Al", "Al", "Al", "Ti", "Ti", "Ti", "Ti", "Ti", "Ti", "Ti", "Ti", "Ti", "Ti", "Al", "Al", "Al", "Al", "Al", "Al", "Al", "Al", "Al", "Al", "Ti", "Ti", "Ti", "Ti", "Ti", "Ti", "Ti", "Ti", "Ti", "Ti", "Al", "Al", "Al", "Al", "Al", "Al", "Al", "Al", "Al", "Al"], "positions_angstrom": [[-10.205, -2.046, 5.512], [-10.205, 6.142, 5.512], [-6.499, 6.141, 5.531], [-6.499, -2.046, 5.531], [-3.818, 3.743, 5.502], [-12.02, 3.743, 5.502], [-3.817, 0.35, 5.502], [-12.02, 0.35, 5.502], [-8.404, -3.688, 5.5], [-8.404, 4.5, 5.5], [-8.404, -0.404, 5.501], [-8.404, 7.784, 5.501], [-5.771, 2.047, 5.718], [-13.973, 2.047, 5.718], [-10.179, -6.14, 5.717], [-10.179, 2.047, 5.717], [-7.9, 2.047, 7.051], [-7.9, -6.14, 7.051], [-6.089, 4.44, 7.231], [-6.089, -3.747, 7.231], [-14.292, -0.345, 7.231], [-6.089, -0.345, 7.231], [-11.822, -2.046, 7.321], [-3.619, -2.046, 7.321], [-8.147, 0.014, 7.489], [-16.35, 0.014, 7.489], [-8.147, 4.08, 7.488], [-8.147, -4.107, 7.488], [-4.026, -0.005, 7.489], [-12.229, -0.005, 7.489], [-12.229, -4.088, 7.489], [-12.229, 4.1, 7.489], [-4.418, 2.047, 7.766], [-12.62, 2.047, 7.766], [-10.184, -4.418, 7.832], [-10.184, 3.769, 7.832], [-1.981, 0.325, 7.832], [-10.184, 0.325, 7.832], [-8.363, -2.047, 7.92], [-8.363, 6.141, 7.92], [-6.188, 6.044, 9.369], [-6.118, -2.086, 9.42], [-10.259, -2.138, 9.5], [-2.14, -1.988, 9.587], [-7.883, 3.61, 9.546], [-7.793, -4.405, 9.581], [-7.918, 0.443, 9.584], [-16.009, 0.395, 9.597], [-12.405, -3.614, 9.582], [-4.383, -3.81, 9.583], [-12.699, -0.384, 9.723], [-4.244, -0.347, 9.64], [-9.938, -6.132, 9.729], [-10.033, 2.061, 9.641], [-5.999, 2.021, 9.677], [-14.208, 2.178, 9.724], [-3.828, 2.053, 11.015], [-12.171, 1.992, 11.166], [-10.137, -4.032, 11.13], [-10.118, 4.142, 10.99], [-10.215, -0.092, 11.073], [-1.852, -0.006, 11.847], [-8.072, 6.142, 10.967], [-7.982, -2.024, 11.005], [-4.102, 0.121, 11.758], [-12.127, 0.018, 11.6], [-8.208, -0.145, 11.528], [-16.214, -0.101, 11.602], [-8.101, 4.192, 11.523], [-8.147, -3.996, 11.675], [-12.189, -4.196, 11.542], [-12.07, 4.076, 11.574], [-7.958, -6.163, 11.862], [-8.281, 2.106, 12.327], [-6.05, 3.942, 11.47], [-5.984, -4.116, 11.957], [-6.203, 0.541, 11.714], [-14.324, -0.477, 12.67], [-11.99, -2.076, 12.391], [-3.964, -2.016, 11.904], [-15.648, -0.851, 14.359], [-18.161, -0.055, 13.9], [-19.79, -4.942, 14.503], [-20.566, 0.775, 14.596], [-22.297, -4.138, 13.909], [-22.948, 1.51, 13.463], [-24.7, -3.314, 14.555], [-25.393, 2.362, 14.163], [-27.26, -2.457, 14.075], [-21.438, 6.46, 14.08], [-23.459, 4.474, 14.46], [-17.745, -2.968, 14.297], [-27.51, 0.448, 14.466], [-20.188, -2.09, 13.836], [-21.827, -6.926, 14.372], [-22.631, -1.194, 14.376], [-24.324, -6.143, 13.804], [-25.107, -0.558, 14.422], [-18.561, 2.901, 14.331], [-21.044, 3.511, 14.449], [-25.015, 3.867, 16.695], [-19.264, -3.518, 16.732], [-29.111, -0.236, 16.618], [-21.676, -2.641, 16.488], [-23.364, -7.592, 16.67], [-24.154, -1.9, 16.767], [-17.6, 1.412, 16.496], [-26.633, -1.075, 16.67], [-20.053, 2.24, 16.784], [-22.588, 2.944, 16.613], [-22.947, 5.913, 16.642], [-17.2, -1.459, 16.6], [-27.028, 1.831, 16.672], [-19.639, -0.651, 16.652], [-21.301, -5.536, 16.674], [-22.122, 0.172, 16.684], [-23.755, -4.748, 16.618], [-24.586, 0.984, 16.579], [-26.242, -3.905, 16.659], [-20.507, 5.085, 16.579], [-24.479, 5.386, 18.98], [-18.737, -1.983, 18.98], [-28.58, 1.292, 18.98], [-21.198, -1.164, 18.98], [-22.838, -6.076, 18.98], [-23.659, -0.345, 18.98], [-25.299, -5.258, 18.98], [-26.12, 0.474, 18.98], [-19.557, 3.749, 18.98], [-22.018, 4.567, 18.98], [-22.428, 7.433, 18.98], [-16.686, 0.064, 18.98], [-26.53, 3.339, 18.98], [-19.147, 0.883, 18.98], [-20.788, -4.029, 18.98], [-21.608, 1.702, 18.98], [-23.249, -3.211, 18.98], [-24.069, 2.52, 18.98], [-25.71, -2.392, 18.98], [-28.17, -1.573, 18.98], [-15.745, -1.212, 21.288], [-18.206, -0.393, 21.288], [-19.847, -5.305, 21.288], [-20.667, 0.426, 21.288], [-22.308, -4.487, 21.288], [-23.128, 1.245, 21.288], [-24.768, -3.668, 21.288], [-25.589, 2.063, 21.288], [-27.229, -2.849, 21.288], [-21.487, 6.157, 21.288], [-23.538, 4.11, 21.288], [-17.796, -3.258, 21.288], [-27.639, 0.016, 21.288], [-20.257, -2.44, 21.288], [-21.897, -7.352, 21.288], [-22.718, -1.621, 21.288], [-24.358, -6.534, 21.288], [-25.179, -0.802, 21.288], [-18.616, 2.473, 21.288], [-21.077, 3.292, 21.288]]}, "notes_on_the_results": {"warnings": ["The ceramic's top, from which the height is taken, is at its highest O, and 0.67 Å above the bare face's. Of the atoms in its outer 1 Å, 5 of 16 O have risen by 0.16 to 0.87 Å, 2 of 8 Zr have risen by 0.17 to 0.20 Å and 9 of 16 O have sunk by 0.10 to 0.38 Å. The rest have kept their heights within 0.1 Å."]}, "run_times": ["search of a film's placings with PET-MAD (160 atoms): 203 s on 16 vCPUs (AMD EPYC).", "r²SCAN+rVV10 relaxation of a slab, 5 runs (80 to 160 atoms): 56 to 714 s each on 16 vCPUs (AMD EPYC).", "r²SCAN+rVV10 levels of a slab (160 atoms): 72 s on 16 vCPUs (AMD EPYC)."]}